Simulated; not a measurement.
{"formula": "HfNi4Ga", "space_group": "F-43m", "property": "optical response and colour of a metal", "method": {"name": "r²SCAN", "program": "dft", "known_error": "In our tests on 21 metals, its reflectance near 633 nm missed the measured one by 4 percentage points in the median, but by 19 to 28 in copper, TiN and AuAl₂, and in an earlier test by 38 in VN."}, "notes": ["The spectrum is that of independent particles, without local fields or spin–orbit coupling. The free electrons' damping isn't calculated, but taken as 0.1 eV. The transitions between bands are smeared by 0.1 eV, and their lifetimes, which would smooth peaks and dips, are left out.", "A reflectance is a flat surface's at normal incidence, and the colour is that of its mirror reflection in daylight. They and ε are means over polarisations. The film is free-standing and has that mean ε, and the sunlight is AM1.5G. The sphere is far smaller than the wavelength, and a value for a range is a mean over photon energy.", "The lowest plasmon is taken as the first energy at which ε₁ rises through zero with an ε₂ under 2, or under 5 if that zero is sharp. The strongest peak of energy loss can lie far higher. Over 8 eV ε₁ often grazes zero, so the plasmon can be many eV wide, and another zero could have counted. Its energy hasn't been tested against measurement."], "structure": {"cell": {"a": 6.704}, "sites": [["Hf", "4a", 0, 0, 0], ["Ni", "16e", 0.6245, 0.6245, 0.6245], ["Ga", "4c", 0.25, 0.25, 0.25]], "relaxed_in": "r²SCAN", "starting_structure": "a calculated one from the Alexandria database"}, "values": {"unscreened_plasma_energy_of_free_electrons_eV": 3.22, "lowest_plasmon_eV": 16.33, "interband_onset_eV": null, "reflectance_percent": {"450 nm": 54, "550 nm": 51, "633 nm": 53, "650 nm": 53}, "permittivity_at_633_nm": {"ε1": 0.99, "ε2": 21}, "interband_ε2": {"0.5 eV": 108, "0.75 eV": 53, "1 eV": 38, "1.25 eV": 35, "1.5 eV": 23, "2 eV": 20, "3 eV": 17, "5 eV": 11}, "colour_CIELAB": {"L*": 78, "a*": 1, "b*": -1, "C*": 1}, "sunlight_absorbed_by_an_opaque_piece_percent": 40, "daylight_through_a_10_nm_film_percent": 22, "absorption_of_a_small_sphere_in_water_um2_per_um3": {"400 to 700 nm": 13, "700 to 1350 nm": 5.2}, "mean_interband_ε2_from_800_to_2500_nm": 45}, "ground_state": {"method": "r²SCAN", "program": "dft", "energy_above_hull_meV_per_atom": 57, "magnetic_order": "none"}, "notes_on_the_results": {"notes": ["The mean ε₁ first rises through zero at 0.23 eV, but with an ε₂ of 283 that is too damped to count as a plasmon. The lowest zero that is sharp, or has little loss, is the plasmon at 16.33 eV.", "The mean ε₂ of the transitions between bands is already over 1 at 0.3 eV, the lowest energy that is looked at, so no onset is given. A clear window, in which it stays under 1 just above the plasmon, is looked for only where the plasmon lies under 5 eV.", "Between 0.5 and 5 eV, a small sphere of it in water absorbs with its most prominent peak at 4.79 eV, where its cross-section for each volume is 56 μm² per μm³ and ε is −2.9 + 9.2i. The sphere's plasmon needs ε₁ near −3.5 and a small ε₂."]}, "run_times": {"this_property": ["r²SCAN single point with independent-particle optics (6 atoms, 9×9×9 k-mesh, 106 bands, k·p interpolation between the k-points): 44 s on 4 vCPUs (Intel Xeon)."]}}